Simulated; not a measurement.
{"formula": "TiTaFeRu", "space_group": "P4mm", "property": "relaxed structure and formation energy", "method": {"name": "r²SCAN", "program": "dft", "known_error": "On magnetic metals in our tests, it missed measured formation enthalpies by 0.08 eV per atom and volumes by 2% on average. Its competing phases and elements may have used any of our builds. Put on one zero, their energies agreed within 0.13 meV per atom in nine of ten, but about one magnetic run in fifty ended in another state."}, "notes": ["A learned potential took the relaxation's first steps, and DFT finished it. No distortion of lower symmetry was looked for, except any that an order of spins or orbitals brings, so the crystal may be unstable against one.", "The values with spin–orbit coupling rest on a further run, with no atom moved and the spins started along c. All the others leave it out.", "The hull is built from a list of measured and predicted phases of these elements, in the same method. Most of those were relaxed by a learned potential and then loosely by DFT, which in a few left the potential's cell as it was.", "In our tests the cohesive energies of 22 transition metals missed by 0.4 eV per atom on average, and a compound carries its elements' errors in proportion.", "The states at the Fermi level are averaged over about 0.1 eV.", "Our list of phases has no other structure of this formula, so none was compared.", "r²SCAN puts the magnetic metals Cr, Fe and Co too low in energy beside many of their compounds, so one that has been made can seem unstable, most of all where that element is among its competing phases. In our tests, the formation energies of CoSb, Co₂P, Zr₂Co, HfCo₂, FeGe, FeSi and Cr₃Si lay about 0.1 to 0.2 eV per atom above measured ones, but those of Pt's alloys with Cr or Fe (CrPt₃, FePt, FePt₃ and Fe₃Pt) lay about as far below.", "r²SCAN can give a metal moments that are too large, or that the real one lacks, and can choose the wrong order."], "values": {"formation_energy_eV_per_atom": -0.4, "energy_above_hull_meV_per_atom": 65, "cohesive_energy_eV_per_atom": 6.3, "band_gap_eV": 0.0, "states_at_fermi_level_per_eV_per_atom": 0.55, "unenhanced_sommerfeld_coefficient_mJ_per_K2_per_mol_of_atoms": 1.29, "density_g_per_cm3": 11.06, "volume_Å3_per_atom": 14.48, "magnetic_order": "ferromagnetic", "kind_of_order_is_decided_in_this_method": true, "net_moment_μB_per_formula_unit": 0.88, "formation_energy_with_spin_orbit_eV_per_atom": -0.405, "band_gap_with_spin_orbit_eV": 0.0, "states_at_fermi_level_with_spin_orbit_per_eV_per_atom": 0.54, "dimensions_of_bonding": 3, "is_polar": true, "nearest_neighbours_Å": {"Ti–Fe": 2.62, "Ta–Fe": 2.64, "Ti–Ru": 2.67}, "neighbours": {"Ti": "4 Fe at 2.62 Å, 4 Ru at 2.67 Å, 2 Ta at 2.97 and 3.17 Å and 4 Ti at 3.07 Å", "Ta": "4 Fe at 2.64 Å, 4 Ru at 2.70 Å, 2 Ti at 2.97 and 3.17 Å and 4 Ta at 3.07 Å", "Fe": "4 Ti at 2.62 Å, 4 Ta at 2.64 Å, 2 Ru at 3.03 and 3.11 Å and 4 Fe at 3.07 Å", "Ru": "4 Ti at 2.67 Å, 4 Ta at 2.70 Å, 2 Fe at 3.03 and 3.11 Å and 4 Ru at 3.07 Å"}, "lowest_mixture_of_other_formulas": [{"formula": "TiRu", "space_group": "Pm-3m", "share_of_atoms": 0.5, "formation_energy_eV_per_atom": -0.839, "structure_is_from": "the Materials Project"}, {"formula": "Ta7Fe6", "space_group": "R-3m", "share_of_atoms": 0.25, "formation_energy_eV_per_atom": -0.089, "structure_is_from": "the Materials Project"}, {"formula": "Ta6Fe7", "space_group": "R-3m", "share_of_atoms": 0.25, "formation_energy_eV_per_atom": -0.094, "structure_is_from": "the Materials Project"}], "energy_above_that_mixture_meV_per_atom": 65}, "structure": {"cell": {"a": 3.072, "c": 6.134}, "sites": [["Ti", "1a", 0, 0, 0], ["Ta", "1a", 0, 0, 0.4835], ["Fe", "1b", 0.5, 0.5, 0.2397], ["Ru", "1b", 0.5, 0.5, 0.7462]], "relaxed_in": "r²SCAN", "before_relaxation": {"source": "a calculated one from the Alexandria database", "space_group": "P4mm", "cell": {"a": 3.076, "c": 6.165}, "sites": [["Ti", "1a", 0, 0, 0], ["Ta", "1a", 0, 0, 0.481], ["Fe", "1b", 0.5, 0.5, 0.2371], ["Ru", "1b", 0.5, 0.5, 0.7471]]}}, "notes_on_the_results": {"notes": ["The formation energy is relative to ω-Ti (lower in r²SCAN than its usual form), bcc Ta, ferromagnetic bcc Fe and hcp Ru."]}, "run_times": {"relaxation_and_ground_state": ["The learned potential PET-OMat, first guess at the structure, which DFT may not use (4 atoms): 7 s on 4 vCPUs (Intel Xeon).", "r²SCAN single point, 15 runs: from 7 s (4 atoms, 144 k-points, spin-polarised) to 48 s (16 atoms, 196 k-points, spin-polarised, light settings) on 4 vCPUs (AMD EPYC), summing to 5.4 min.", "r²SCAN single point, 3 runs (spin-polarised): from 22 s (8 atoms, 1,800 k-points) to 49 s (16 atoms, 900 k-points) on 16 vCPUs (AMD EPYC), summing to 97 s.", "r²SCAN relaxation (4 atoms, 648 k-points, spin-polarised, 6 steps): 23 s on 4 vCPUs (AMD EPYC).", "r²SCAN relaxation, 5 runs (spin-polarised): from 14 s (8 atoms, 324 k-points, 6 steps) to 32 s (16 atoms, 180 k-points, 6 steps) on 16 vCPUs, summing to 2.0 min.", "r²SCAN single point, 4 runs (4 atoms, spin-polarised, light settings): from 26 s (648 k-points) to 33 s (800 k-points) on 4 vCPUs (AMD EPYC), summing to 2.0 min.", "r²SCAN single point with band energies (4 atoms, 3,600 k-points, bands at 325 k-points, spin-polarised): 23 s on 16 vCPUs (AMD EPYC).", "r²SCAN single point with density of states (4 atoms, 2,744 k-points, spin-polarised): 17 s on 16 vCPUs (AMD EPYC).", "r²SCAN+SOC single point with density of states (4 atoms, 2,744 k-points): 39 s on 16 vCPUs (AMD EPYC).", "Together these used 1.8 vCPU-hours."]}}